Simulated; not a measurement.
{"series": "recombinative desorption, as the site changes (reaction: H* + H* → H₂(g); crystal: Si; face: (110); cover of the other sites: H)", "what_changes": "the site", "about": "These values are gathered from the members' own records, and the series may have further members that aren't given here. A pair of members is compared in the methods that have both. The methods disagree on it if two put it in opposite orders, each by more than any stated margin, and it's otherwise too close to tell if one is within that margin. Signs are counted likewise. A percentage is null where the mean size is within the margin. Agreement between methods doesn't show that they're right.", "quantities": [{"quantity": "the barrier from the lowest earlier minimum on the surface to the saddle, in eV", "methods_and_checks": [{"for": ["at two bonded surface atoms (Si–H and Si–H)"], "about": "Plane-wave PAW DFT on slabs in the DFT code, with no zero-point terms. A learned potential proposed the structures, r²SCAN+rVV10 converged them, and any other method is a single point on those. This sort of step missed our check against measurements. Against 6 measured barriers to the desorption of H₂ from Si, Ge and diamond, and of HCl and HBr from Ge, with zero-point terms added and the lowest of our mechanisms for each, r²SCAN+rVV10 was off by 0.33 eV on average (15% of their mean size), and too high in 4. On the same structures the error was 0.34 eV (15%) in HSE06-D3(BJ), 0.43 eV (19%) in rev-vdW-DF2, 0.49 eV (21%) in RPBE. Of 8 differences over 0.3 eV between those cases, r²SCAN+rVV10 had the right sign in 8, and was off by 0.63 eV (39%) on average. Most of the references rest on desorption peaks with an assumed prefactor, and are uncertain by about 15%. The largest misses, on diamond, are each for one mechanism. RPBE has no dispersion term, so can put a state that dispersion binds, as it does a large adsorbed molecule, far too high. The methods' agreement is therefore also counted without it. A value “on a cluster” is a hybrid's on the slab, corrected to the named method on a cluster that is cut from it, and so isn't independent of that hybrid's."}, {"for": ["at two top atoms that face each other across a trough (Si–H and Si–H)"], "about": "Plane-wave PAW DFT on slabs in the DFT code, with no zero-point terms. A learned potential proposed the structures, r²SCAN+rVV10 converged them, and any other method is a single point on those. This sort of step missed our check against measurements. Against 6 measured barriers to the desorption of H₂ from Si, Ge and diamond, and of HCl and HBr from Ge, with zero-point terms added and the lowest of our mechanisms for each, r²SCAN+rVV10 was off by 0.33 eV on average (15% of their mean size), and too high in 4. On the same structures the error was 0.34 eV (15%) in HSE06-D3(BJ), 0.43 eV (19%) in rev-vdW-DF2, 0.49 eV (21%) in RPBE. Of 8 differences over 0.3 eV between those cases, r²SCAN+rVV10 had the right sign in 8, and was off by 0.63 eV (39%) on average. Most of the references rest on desorption peaks with an assumed prefactor, and are uncertain by about 15%. The largest misses, on diamond, are each for one mechanism. RPBE has no dispersion term, so can put a state that dispersion binds, as it does a large adsorbed molecule, far too high. The methods' agreement is therefore also counted without it."}], "members": [{"member": "at two bonded surface atoms (Si–H and Si–H)", "r²SCAN+rVV10": 2.85, "CCSD(T) on a cluster": 3.08, "HSE06-D3(BJ)": 2.83, "rev-vdW-DF2": 2.7, "RPBE": 2.72, "ωB97M-V on a cluster": 3.05}, {"member": "at two top atoms that face each other across a trough (Si–H and Si–H)", "r²SCAN+rVV10": 2.37, "HSE06-D3(BJ)": 2.35, "rev-vdW-DF2": 2.3, "RPBE": 2.29}], "agreement": {"margin": 0.03, "all methods but CCSD(T) on a cluster and RPBE and ωB97M-V on a cluster": {"on_each_member's_sign": {"agree": 2, "disagree": 0}, "on_each_pair's_order": {"agree": 1, "disagree": 0}}, "all methods": {"on_each_member's_sign": {"agree": 2, "disagree": 0}, "on_each_pair's_order": {"agree": 1, "disagree": 0}}, "HSE06-D3(BJ) against r²SCAN+rVV10": {"on_each_member's_sign": {"agree": 2, "disagree": 0}, "on_each_pair's_order": {"agree": 1, "disagree": 0}, "mean_difference": -0.02, "mean_absolute_difference_as_percent_of_the_mean_size": 0.8, "mean_absolute_difference_in_changes_between_members_as_percent_of_their_mean_size": 0.0}, "rev-vdW-DF2 against r²SCAN+rVV10": {"on_each_member's_sign": {"agree": 2, "disagree": 0}, "on_each_pair's_order": {"agree": 1, "disagree": 0}, "mean_difference": -0.11, "mean_absolute_difference_as_percent_of_the_mean_size": 4.2, "mean_absolute_difference_in_changes_between_members_as_percent_of_their_mean_size": 16.7}, "RPBE against r²SCAN+rVV10": {"on_each_member's_sign": {"agree": 2, "disagree": 0}, "on_each_pair's_order": {"agree": 1, "disagree": 0}, "mean_difference": -0.105, "mean_absolute_difference_as_percent_of_the_mean_size": 4.0, "mean_absolute_difference_in_changes_between_members_as_percent_of_their_mean_size": 10.4}}}, {"quantity": "the largest rise on the whole way from the reactants to the products, any desorption included, in eV", "methods_and_checks": [{"for": ["at two bonded surface atoms (Si–H and Si–H)"], "about": "Plane-wave PAW DFT on slabs in the DFT code, with no zero-point terms. A learned potential proposed the structures, r²SCAN+rVV10 converged them, and any other method is a single point on those. This sort of step missed our check against measurements. Against 6 measured barriers to the desorption of H₂ from Si, Ge and diamond, and of HCl and HBr from Ge, with zero-point terms added and the lowest of our mechanisms for each, r²SCAN+rVV10 was off by 0.33 eV on average (15% of their mean size), and too high in 4. On the same structures the error was 0.34 eV (15%) in HSE06-D3(BJ), 0.43 eV (19%) in rev-vdW-DF2, 0.49 eV (21%) in RPBE. Of 8 differences over 0.3 eV between those cases, r²SCAN+rVV10 had the right sign in 8, and was off by 0.63 eV (39%) on average. Most of the references rest on desorption peaks with an assumed prefactor, and are uncertain by about 15%. The largest misses, on diamond, are each for one mechanism. RPBE has no dispersion term, so can put a state that dispersion binds, as it does a large adsorbed molecule, far too high. The methods' agreement is therefore also counted without it. A value “on a cluster” is a hybrid's on the slab, corrected to the named method on a cluster that is cut from it, and so isn't independent of that hybrid's."}, {"for": ["at two top atoms that face each other across a trough (Si–H and Si–H)"], "about": "Plane-wave PAW DFT on slabs in the DFT code, with no zero-point terms. A learned potential proposed the structures, r²SCAN+rVV10 converged them, and any other method is a single point on those. This sort of step missed our check against measurements. Against 6 measured barriers to the desorption of H₂ from Si, Ge and diamond, and of HCl and HBr from Ge, with zero-point terms added and the lowest of our mechanisms for each, r²SCAN+rVV10 was off by 0.33 eV on average (15% of their mean size), and too high in 4. On the same structures the error was 0.34 eV (15%) in HSE06-D3(BJ), 0.43 eV (19%) in rev-vdW-DF2, 0.49 eV (21%) in RPBE. Of 8 differences over 0.3 eV between those cases, r²SCAN+rVV10 had the right sign in 8, and was off by 0.63 eV (39%) on average. Most of the references rest on desorption peaks with an assumed prefactor, and are uncertain by about 15%. The largest misses, on diamond, are each for one mechanism. RPBE has no dispersion term, so can put a state that dispersion binds, as it does a large adsorbed molecule, far too high. The methods' agreement is therefore also counted without it."}], "members": [{"member": "at two bonded surface atoms (Si–H and Si–H)", "r²SCAN+rVV10": 2.85, "CCSD(T) on a cluster": 3.08, "HSE06-D3(BJ)": 2.83, "rev-vdW-DF2": 2.7, "RPBE": 2.72, "ωB97M-V on a cluster": 3.05}, {"member": "at two top atoms that face each other across a trough (Si–H and Si–H)", "r²SCAN+rVV10": 2.37, "HSE06-D3(BJ)": 2.35, "rev-vdW-DF2": 2.3, "RPBE": 2.29}], "agreement": {"margin": 0.03, "all methods but CCSD(T) on a cluster and RPBE and ωB97M-V on a cluster": {"on_each_member's_sign": {"agree": 2, "disagree": 0}, "on_each_pair's_order": {"agree": 1, "disagree": 0}}, "all methods": {"on_each_member's_sign": {"agree": 2, "disagree": 0}, "on_each_pair's_order": {"agree": 1, "disagree": 0}}, "HSE06-D3(BJ) against r²SCAN+rVV10": {"on_each_member's_sign": {"agree": 2, "disagree": 0}, "on_each_pair's_order": {"agree": 1, "disagree": 0}, "mean_difference": -0.02, "mean_absolute_difference_as_percent_of_the_mean_size": 0.8, "mean_absolute_difference_in_changes_between_members_as_percent_of_their_mean_size": 0.0}, "rev-vdW-DF2 against r²SCAN+rVV10": {"on_each_member's_sign": {"agree": 2, "disagree": 0}, "on_each_pair's_order": {"agree": 1, "disagree": 0}, "mean_difference": -0.11, "mean_absolute_difference_as_percent_of_the_mean_size": 4.2, "mean_absolute_difference_in_changes_between_members_as_percent_of_their_mean_size": 16.7}, "RPBE against r²SCAN+rVV10": {"on_each_member's_sign": {"agree": 2, "disagree": 0}, "on_each_pair's_order": {"agree": 1, "disagree": 0}, "mean_difference": -0.105, "mean_absolute_difference_as_percent_of_the_mean_size": 4.0, "mean_absolute_difference_in_changes_between_members_as_percent_of_their_mean_size": 10.4}}}, {"quantity": "the reaction energy, in eV", "methods_and_checks": [{"for": ["at two bonded surface atoms (Si–H and Si–H)"], "about": "Plane-wave PAW DFT on slabs in the DFT code, with no zero-point terms. A learned potential proposed the structures, r²SCAN+rVV10 converged them, and any other method is a single point on those. This sort of step missed our check against measurements. Against 6 measured barriers to the desorption of H₂ from Si, Ge and diamond, and of HCl and HBr from Ge, with zero-point terms added and the lowest of our mechanisms for each, r²SCAN+rVV10 was off by 0.33 eV on average (15% of their mean size), and too high in 4. On the same structures the error was 0.34 eV (15%) in HSE06-D3(BJ), 0.43 eV (19%) in rev-vdW-DF2, 0.49 eV (21%) in RPBE. Of 8 differences over 0.3 eV between those cases, r²SCAN+rVV10 had the right sign in 8, and was off by 0.63 eV (39%) on average. Most of the references rest on desorption peaks with an assumed prefactor, and are uncertain by about 15%. The largest misses, on diamond, are each for one mechanism. RPBE has no dispersion term, so can put a state that dispersion binds, as it does a large adsorbed molecule, far too high. The methods' agreement is therefore also counted without it. A value “on a cluster” is a hybrid's on the slab, corrected to the named method on a cluster that is cut from it, and so isn't independent of that hybrid's."}, {"for": ["at two top atoms that face each other across a trough (Si–H and Si–H)"], "about": "Plane-wave PAW DFT on slabs in the DFT code, with no zero-point terms. A learned potential proposed the structures, r²SCAN+rVV10 converged them, and any other method is a single point on those. This sort of step missed our check against measurements. Against 6 measured barriers to the desorption of H₂ from Si, Ge and diamond, and of HCl and HBr from Ge, with zero-point terms added and the lowest of our mechanisms for each, r²SCAN+rVV10 was off by 0.33 eV on average (15% of their mean size), and too high in 4. On the same structures the error was 0.34 eV (15%) in HSE06-D3(BJ), 0.43 eV (19%) in rev-vdW-DF2, 0.49 eV (21%) in RPBE. Of 8 differences over 0.3 eV between those cases, r²SCAN+rVV10 had the right sign in 8, and was off by 0.63 eV (39%) on average. Most of the references rest on desorption peaks with an assumed prefactor, and are uncertain by about 15%. The largest misses, on diamond, are each for one mechanism. RPBE has no dispersion term, so can put a state that dispersion binds, as it does a large adsorbed molecule, far too high. The methods' agreement is therefore also counted without it."}], "members": [{"member": "at two bonded surface atoms (Si–H and Si–H)", "r²SCAN+rVV10": 2.28, "CCSD(T) on a cluster": 2.27, "HSE06-D3(BJ)": 2.25, "rev-vdW-DF2": 2.02, "RPBE": 1.88, "ωB97M-V on a cluster": 2.32}, {"member": "at two top atoms that face each other across a trough (Si–H and Si–H)", "r²SCAN+rVV10": 2.28, "HSE06-D3(BJ)": 2.32, "rev-vdW-DF2": 2.23, "RPBE": 2.05}], "agreement": {"margin": 0.03, "all methods but CCSD(T) on a cluster and RPBE and ωB97M-V on a cluster": {"on_each_member's_sign": {"agree": 2, "disagree": 0}, "on_each_pair's_order": {"agree": 0, "disagree": 0, "too_close_to_tell": 1}}, "all methods": {"on_each_member's_sign": {"agree": 2, "disagree": 0}, "on_each_pair's_order": {"agree": 0, "disagree": 0, "too_close_to_tell": 1}}, "HSE06-D3(BJ) against r²SCAN+rVV10": {"on_each_member's_sign": {"agree": 2, "disagree": 0}, "on_each_pair's_order": {"agree": 0, "disagree": 0, "too_close_to_tell": 1}, "mean_difference": 0.005, "mean_absolute_difference_as_percent_of_the_mean_size": 1.5, "mean_absolute_difference_in_changes_between_members_as_percent_of_their_mean_size": null}, "rev-vdW-DF2 against r²SCAN+rVV10": {"on_each_member's_sign": {"agree": 2, "disagree": 0}, "on_each_pair's_order": {"agree": 0, "disagree": 0, "too_close_to_tell": 1}, "mean_difference": -0.155, "mean_absolute_difference_as_percent_of_the_mean_size": 6.8, "mean_absolute_difference_in_changes_between_members_as_percent_of_their_mean_size": null}, "RPBE against r²SCAN+rVV10": {"on_each_member's_sign": {"agree": 2, "disagree": 0}, "on_each_pair's_order": {"agree": 0, "disagree": 0, "too_close_to_tell": 1}, "mean_difference": -0.315, "mean_absolute_difference_as_percent_of_the_mean_size": 13.8, "mean_absolute_difference_in_changes_between_members_as_percent_of_their_mean_size": null}}}]}